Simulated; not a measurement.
{"material": "amorphous Sb₂₁Ga₆Te₇₃", "family": "chalcogenide glasses", "design": {"Ge": 0, "As": 0, "Sb": 21, "Si": 0, "Ga": 6, "chalcogens": {"Te": 100}}, "nominal_atomic_percent": {"Sb": 21, "Ga": 6, "Te": 73.0}, "method": "One small cell of this glass, which a learned potential quenched from the melt. r²SCAN-D3 in the DFT code relaxed the atoms without spin, in a cell whose volume the potential had set, and HSE06 was run on the result. A gap lies between a cell's highest filled and lowest empty levels at Γ. The gap without tail states leaves about four orbitals per hundred atoms out of each band. The formation energy is from the elements' crystals, with no correction. The quench is many orders of magnitude faster than any real melt's, and the glass has no hydrogen or pores, so a deposited film may be denser or lighter. This composition may crystallise or unmix when it is really melted. In tests r²SCAN-D3 lowered the potential's resting cells by 20 to 75 meV/atom, so the potential's structures are approximate. No glass with Sb and without Ge was compared with measurements. In such selenides this potential has given Sb four Se at 2.72 Å, where measured Ge–Ga–Sb–Se glasses have three at 2.58 Å, so this network may be its artefact.", "check_against_measurements": "None of these values has been checked against measurements.", "atoms_in_the_cell": {"Ga": 5, "Sb": 17, "Te": 59}, "shows_crystalline_order": false, "formation_energy_ev_per_atom": -0.036, "r2scan_gap_ev": 0.378, "r2scan_gap_without_tail_states_ev": 1.07, "hse06_gap_ev": 0.561, "hse06_gap_without_tail_states_ev": 1.352, "relaxation": {"converged": true, "steps": 37, "energy_change_ev": -3.31, "largest_force_left_ev_per_angstrom": 0.053}, "structure_from_the_learned_potential": {"cubic_cell_side_angstrom": 14.087, "positions_angstrom": {"Ga": [[0.844, 6.406, 8.31], [4.31, 6.092, 6.702], [8.616, 6.89, 9.484], [7.089, 9.798, 10.555], [10.146, 8.079, 2.899]], "Sb": [[10.874, 1.237, 2.0], [3.365, 2.529, 7.707], [9.648, 0.678, 9.067], [4.77, 7.315, 13.878], [0.798, 7.814, 1.361], [11.947, 0.687, 5.604], [3.366, 4.58, 3.044], [8.398, 3.554, 14.043], [8.298, 11.561, 1.772], [12.765, 11.504, 2.67], [12.002, 3.848, 8.558], [8.259, 9.136, 6.685], [11.857, 5.717, 0.365], [1.003, 0.715, 2.597], [4.027, 3.515, 12.467], [0.218, 9.949, 7.638], [0.085, 0.097, 8.967]], "Te": [[8.483, 6.3, 6.95], [3.166, 1.845, 4.108], [10.0, 10.99, 13.606], [6.503, 10.815, 12.932], [4.681, 13.523, 1.459], [12.696, 7.554, 7.603], [3.378, 11.51, 2.885], [12.694, 13.491, 0.656], [9.102, 13.339, 12.149], [10.608, 9.367, 5.14], [9.795, 2.632, 6.926], [3.508, 7.694, 2.355], [6.336, 9.123, 4.45], [10.075, 12.656, 3.808], [0.425, 12.629, 11.479], [5.314, 4.137, 0.875], [13.943, 2.316, 6.893], [8.244, 12.45, 6.355], [7.808, 2.982, 11.149], [5.737, 5.457, 4.536], [2.275, 12.598, 7.531], [3.897, 9.93, 12.888], [9.58, 9.355, 9.746], [11.456, 12.855, 7.803], [11.952, 1.691, 10.422], [0.268, 4.822, 10.396], [12.803, 10.628, 10.722], [11.197, 5.637, 3.289], [6.095, 12.012, 4.565], [8.174, 0.194, 0.598], [1.218, 10.932, 1.126], [7.758, 7.781, 1.864], [11.72, 8.979, 0.897], [2.37, 8.508, 9.072], [6.222, 7.334, 10.489], [0.618, 8.762, 11.907], [4.834, 4.663, 8.847], [3.575, 11.992, 9.923], [3.063, 13.649, 13.278], [4.471, 8.698, 6.984], [5.609, 0.755, 7.692], [5.724, 1.185, 11.82], [13.16, 2.653, 3.3], [1.858, 5.311, 6.149], [0.531, 4.882, 0.998], [1.483, 9.447, 5.082], [2.615, 6.223, 12.438], [1.879, 2.087, 13.82], [10.089, 5.098, 10.802], [6.153, 11.646, 8.878], [7.089, 1.352, 3.432], [8.954, 3.552, 3.093], [0.129, 12.993, 4.779], [8.793, 6.433, 13.61], [11.271, 2.939, 13.725], [2.129, 1.86, 10.137], [12.56, 6.862, 11.447], [6.404, 2.743, 5.824], [13.758, 7.643, 3.981]]}}, "structure_relaxed_by_dft": {"cubic_cell_side_angstrom": 14.087, "positions_angstrom": {"Ga": [[0.961, 6.127, 8.413], [4.472, 6.135, 6.433], [8.565, 6.783, 9.373], [6.943, 9.382, 10.382], [10.386, 8.138, 3.068]], "Sb": [[11.218, 1.459, 1.937], [3.3, 2.556, 7.104], [9.016, 0.842, 9.257], [4.799, 7.371, 13.909], [0.969, 7.857, 1.541], [11.647, 0.694, 5.537], [3.389, 4.555, 2.903], [8.521, 3.72, 0.3], [8.078, 11.284, 1.304], [12.909, 11.75, 2.704], [11.702, 3.872, 8.488], [8.341, 9.196, 6.617], [11.813, 6.061, 0.137], [1.264, 0.965, 2.334], [4.235, 3.253, 12.304], [0.087, 9.652, 7.867], [13.912, 0.336, 8.653]], "Te": [[8.486, 6.353, 6.791], [3.467, 1.786, 3.914], [10.079, 10.827, 13.474], [6.342, 11.128, 12.363], [4.849, 13.417, 1.253], [12.76, 7.163, 7.655], [3.4, 11.771, 3.101], [12.695, 13.551, 0.541], [9.212, 13.169, 12.147], [10.754, 9.672, 5.152], [9.469, 2.682, 7.089], [3.732, 7.774, 2.424], [6.439, 9.501, 4.485], [9.256, 12.32, 4.01], [0.128, 12.857, 11.278], [5.289, 4.073, 0.785], [13.678, 2.379, 6.527], [8.692, 12.604, 6.932], [7.801, 2.692, 11.212], [5.798, 5.303, 4.309], [2.053, 12.527, 7.312], [3.873, 9.895, 12.891], [9.46, 9.241, 9.732], [11.736, 12.66, 7.401], [11.761, 1.651, 10.266], [0.378, 4.434, 10.412], [12.701, 10.568, 11.132], [11.206, 5.681, 3.544], [5.766, 12.691, 6.52], [8.422, 0.294, 0.862], [1.32, 10.947, 1.496], [7.875, 8.357, 2.148], [11.973, 8.866, 1.06], [2.451, 8.318, 9.018], [6.14, 6.919, 10.518], [0.608, 8.69, 11.933], [5.479, 4.453, 8.282], [2.679, 12.107, 9.969], [3.058, 13.408, 13.282], [4.375, 8.659, 6.817], [5.828, 0.771, 8.275], [5.776, 0.893, 12.087], [13.735, 3.216, 2.817], [2.047, 5.043, 6.223], [0.884, 4.912, 0.553], [0.836, 9.818, 5.161], [2.56, 6.218, 12.549], [1.961, 1.953, 13.491], [10.06, 5.048, 10.649], [5.815, 11.583, 9.446], [7.321, 0.308, 3.563], [9.101, 3.892, 3.137], [0.061, 13.504, 4.537], [8.958, 6.571, 13.825], [11.19, 2.945, 13.652], [2.029, 2.159, 9.786], [12.436, 6.846, 11.424], [6.144, 2.818, 5.995], [0.012, 7.316, 4.182]]}}, "run_times": ["a learned potential's quench at 0.5 K/ps in LAMMPS, 4 melts to a run, 4 runs (400 atoms): 5,976 to 7,506 s each on 4 vCPUs (AMD EPYC).", "a learned potential's quench of 6 small cells in LAMMPS (81 atoms): 213 s on 4 vCPUs (AMD EPYC).", "r²SCAN-D3 relaxation, 6 runs (81 to 82 atoms): 97 to 754 s each on 16 vCPUs (AMD EPYC).", "r²SCAN-D3 single point, 6 runs (81 to 82 atoms): 11 to 35 s each on 16 vCPUs (AMD EPYC, Intel Xeon).", "HSE06 single point, 6 runs (81 to 82 atoms): 33 to 52 s each on 16 vCPUs (AMD EPYC)."]}